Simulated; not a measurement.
{"formula": "NaPt3B", "space_group": "P6/mmm", "property": "Seebeck coefficient against doping and temperature", "of": {"carriers": "electrons"}, "method": {"name": "Boltzmann equation at a constant relaxation time, on HSE06's bands with spin–orbit coupling, as our own script fitted them to its levels and r²SCAN's", "program": "The DFT code and BoltzTraP2 26.3.1", "known_error": "In our tests on five undoped semimetals at 300 K, it had the wrong sign in two, and missed the measured coefficients by 8 to 79 μV/K, while it gave another, Fe₂VAl, a false gap of about 1 eV. In later tests with the DFT code on ScAs and WSi₂, whose bands overlap by over 1 eV, it had the right signs, and missed their small coefficients by up to 7 μV/K. Our only test on a doped crystal whose bands overlap by over 0.1 eV in r²SCAN was Cu₃SbSe₄, which is really a semiconductor, and there it missed measured coefficients by up to 370 μV/K."}, "notes": ["Each mass is that of one parabolic band with as many electrons and the same conductivity or Seebeck coefficient. Those are of the electrons alone, and count the undoped crystal's own among them.", "The values without an axis are for grains of all orientations side by side.", "While one sign of carrier conducts, the coefficient depends on how the relaxation time changes with energy, and not on its length. The second set of values has scattering in proportion to the density of states, which in doped crystals missed measurements by more, nearly always falling short, and sometimes had the wrong sign. Among undoped semimetals it had the measured sign in CoSi, NbP, NbAs, TaAs and ScAs, but on r²SCAN's bands not in Fe₂VAl.", "Doping only moves the Fermi level in the static crystal's bands, which is crude at 10²¹ per cm³. Phonon drag and polarons are left out, and whether the crystal can be so doped or so heated isn't calculated."], "caution": "Some of these results are doubtful; see the notes after them.", "structure": {"cell": {"a": 5.56, "c": 5.523}, "sites": [["Na", "1a", 0, 0, 0], ["Na", "1b", 0, 0, 0.5], ["Pt", "6i", 0.5, 0, 0.2577], ["B", "2c", "1/3", "2/3", 0]], "relaxed_in": "r²SCAN", "starting_structure": "a calculated one from the Materials Project"}, "values": {"seebeck_coefficient_microvolt_per_K": null}, "ground_state": {"method": "r²SCAN", "program": "dft", "energy_above_hull_meV_per_atom": 0, "magnetic_order": "none"}, "notes_on_the_results": {"notes": ["The interpolation puts a band edge 83 meV beyond every calculated level, which is more than our check allows. So the figures are only a guide, and aren't counted as this crystal's values.", "The bands are r²SCAN's, corrected by a fit to HSE06's own levels at 48 k-points. Near the edges the fit misses a point that is left out of it by about 18 meV, on average.", "The bands have an overlap of 1.99 eV, against an overlap of 1.62 eV in r²SCAN with spin–orbit coupling. A narrow gap or an overlap can change much with the method, and these results with it. HSE06 was made self-consistent on a thin k-mesh, which can widen a narrow gap by about 0.05 eV.", "Within 0.3 eV of their bottom, the conduction bands have minima at a point near k = (0.33, 0.33, 0.29) (4 valleys). Here k is in the reciprocal axes of the conventional cell. Valleys with a barrier of under 15 meV between them count as one.", "BoltzTraP2 interpolated the bands from 693 k-points that symmetry leaves distinct, and misses further points in and around the overlap by about 5 meV.", "If the real crystal has a gap, even HSE06 may leave it too narrow or closed, since the structure was relaxed without one, which can move the bonds that set it.", "The undoped crystal's own electrons and holes change the coefficient by 10 μV/K or more up to 10²¹ per cm³ at 300 K, up to 10²¹ at 600 K and up to 10²¹ at 900 K, and the second set's often at heavier doping and lower temperature too. Those values hang on the overlap, and on giving electrons and holes the same relaxation time.", "The undoped values hang on the overlap, and the coefficient above all on the assumption that electrons and holes have the same relaxation time.", "The highest power factor is sought among the dopings of 10¹⁷ to 10²¹ per cm³ that give the coefficient the carriers' own sign, and leave the Fermi level within 0.5 eV of the overlap. At 300, 600 and 900 K it is still rising at one of those limits. At 300, 600 and 900 K its coefficient is under 100 μV/K in size, so the carriers' own conduction of heat would leave a poor thermoelectric.", "The remaining notes are on the crystal's structure and ground state.", "Learned potentials relaxed some other structures of this formula and put them higher, and DFT didn't calculate them, so one may still be lower."]}, "run_times": {"this_property": ["r²SCAN+SOC single point with band energies, 13 runs (10 atoms, 8×8×8 k-mesh): from 13 s (bands at 6 k-points) to 28 s (bands at 83 k-points) on 16 vCPUs (AMD EPYC), summing to 4.5 min.", "Gaussian-process model of a hybrid's correction to the bands, 4 runs: 1 to 2 s each on 4 vCPUs (AMD EPYC), summing to 7 s.", "HSE06+SOC single point with band energies, 3 runs (10 atoms, 3×3×3 k-mesh, light settings): from 83 s (bands at 12 k-points) to 1.8 min (bands at 18 k-points) on 16 vCPUs (AMD EPYC), summing to 4.5 min.", "BoltzTraP2, band interpolation and Boltzmann transport (10 atoms, 17 bands, 693 irreducible k-points): 30 s on 4 vCPUs (AMD EPYC).", "BoltzTraP2, band interpolation and search for valleys (10 atoms, 17 bands, 693 irreducible k-points): 20 s on 4 vCPUs (AMD EPYC).", "Together these used 2.5 vCPU-hours."]}}